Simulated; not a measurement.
{"what": "the N 1s, Pt 4f, Hf 4f and O 1s XPS lines at a defect", "defect": "interstitial N", "place": "0.9 Å from the electrode's outer plane at interface 1", "stack": "amorphous HfO₂ between Pt(111) electrodes", "series": ["XPS lines: Interstitial N at the interface, for amorphous HfO₂ between electrodes, by the electrode"], "model": "The clean cell has 213 atoms and an area of 101 Å², with sides of 10.0 and 10.0 Å. It repeats the electrode and the oxide with no vacuum, so it's a shorted capacitor with two interfaces, whose outer planes of metal are 19.1 Å apart. The electrode is 5 atomic planes of fcc Pt(111). It has r²SCAN's lattice. The oxide has its exact formula, with no further oxygen for the electrode. So thin a glass lies partly in layers along the electrodes. The learned potential PET-MAD melted the oxide and cooled it over 19 ps to its bulk's density, with springs that kept the electrode whole and the layers from mixing. r²SCAN took the lowest of 3 such stacks, tried 28 local disturbances on it (none of the last round lowered it by over 0.06 eV), and relaxed its atoms and period. It is one model, and a real interface has many structures. A barrier comes from a straight line through the oxide's inner potentials, extended towards the metal, though in a glass they can bend. ", "method": "XPS binding energies by ΔSCF in VASP 6.6.1, with plane waves to 420 eV and PAW potentials, in the meta-GGA r²SCAN, the meta-GGA LAK and the GGA PBEsol, each self-consistent. A binding energy is the total energy with one core electron taken from one atom, less the ground state's, with the atoms held. The valence electrons relax about the hole. The hole is spherical and has no spin, and the other core electrons are frozen, so there are no multiplets, spin–orbit splittings, satellites or widths. The structures were relaxed beforehand in our DFT code's r²SCAN. The runs have the one k-point (¼, ¼, 0), 0.2 eV of Gaussian smearing and no spin. The electron goes to the Fermi level, so the cell stays neutral. The hole's periodic images are removed by this study's own model of a Gaussian charge between grounded plates, with the oxide's calculated optical permittivity. The metal's electrons screen the hole, partly on its own atom, whose gain is counted in the bands within about 1 eV of the Fermi level. Holes are made only in the metal and within about 5.5 Å of it, since in so small a cell a further one and its images can pull the oxide's conduction band down to the Fermi level. The defect has the lowest form that a search found near its site, from starts that were built by rule or proposed by learned potentials. It's named as it was built, and its bonds show what it became. Only a few of the added and near atoms have a hole. Most near ones were picked for a bond to an added atom or for the largest change of their potential in our DFT code, so they aren't typical. The Fermi level sets its charge. Its own images are removed by that model too, with the static permittivity and a charge that is fitted to the far atoms' levels. The PAW files are Hf_sv_GW, N, O and Pt_sv_GW. Where mixing didn't settle, a run went on by direct minimisation, and any error from FEXCP is that first try's.", "known_errors": "Against measurements, this study's HSE06 values (r²SCAN's at metals) were off on average by 0.32 eV (28.4%) in 55 shifts of atoms at interfaces or defects (with the right sign in 50 of the 51 of 0.3 eV or more), 0.33 eV (12.1%) in 16 shifts between layers (with the right sign in 16 of the 16 of 0.3 eV or more) and 0.42 eV (42% of a typical shift of 1 eV) in 38 lines counted from another element's or from a metal's Fermi level. Our marks are 25% with nine right signs in ten for each of the first two groups, and 0.5 eV for the third. By those, the first misses. Without GeO₂'s values, whose miss led us to change Ge's PAW file, the first group was 0.29 eV (26.6%) off, and the first misses. 49 more measured values have no calculated one. A measured peak's assignment to a bonding is itself often inferred, and some were measured on another shell, as Ga's and Ge's 3d. Of the shifts in the first two groups, O's 12 were 0.50 eV (32.1%) off. As a test of the frozen core, HSE06's shifts between gas molecules were set against all-electron ΔSCF in PySCF: N 1s was, on average over 5 shifts, 0.07 eV (2%) off; Pt 4f was, in one shift, 0.19 eV (4%) too large; Hf 4f was, on average over 3 shifts, 0.29 eV (21%) too large; O 1s was, on average over 15 shifts, 0.02 eV (1%) off. The oxide's binding energies include this model's interface dipole, and are probably too high: against 18 measurements, such stacks' barriers for electrons in our DFT code's HSE06 were 0.8 eV off on average (25%) with oxidised interfaces and 1.3 eV (42%) with stoichiometric ones, mostly too low. In r²SCAN, in two stacks on Ru, a 4 × 4 mesh of k-points lowered the metal's line by 0.12 to 0.13 eV, which can be most of a metal atom's shift, and six of the oxide's by up to 0.06 eV (6% of a shift of 1 eV). In four stacks, twice the area moved eight of the oxide's lines by −0.07 to +0.12 eV. It raised most those whose hole draws part of an electron into the oxide, as happens where the barrier is low. ", "conventions": "A shift is positive where the binding energy is higher, and counts from a layer's mean line in the clean stack: Pt 4f from that of the electrode and Hf 4f and O 1s from that of the amorphous HfO₂. A mean line is that of the layer's regular inner atoms, with their mean initial state and the mean screening of up to three of them. In the oxide they are those 3 to 5.5 Å from the metal, which screens them more than it would a thick film, and so unevenly that this zero is uncertain by a few tenths of an eV. A shift's initial-state part is that of the core's Kohn–Sham level in the ground state, and its final-state part is the rest, which comes from how the hole is screened. Each binding energy is calculated as a difference from the same line in a gas, and put on an absolute scale by the measured N 1s at 405.56 eV in NH₃ (as given in Huang, J. Chem. Theory Comput., 20, 7990, 2024) and O 1s at 539.9 eV in H₂O (as given in Huang, J. Chem. Theory Comput., 20, 7990, 2024). A shift uses no measured value. Bader charges are our DFT code's, in r²SCAN, without the hole. Atoms keep their numbers in the clean stack. A depth counts from the plane that divides two layers, which an interface's own atoms can lie on either side of. Added atoms follow the last. A change is an atom's binding energy with the defect, less its own in the clean stack. Places in Å count from the defect's centre, with z across the layers.", "mean_lines_of_the_clean_stack": [{"line": "Pt 4f", "layer": "electrode", "inner_atoms": 15, "of_which_a_hole_counts_in_the_mean": 1, "shift_eV": "the zero", "standard_deviation_of_their_initial_state_shifts_in_PBEsol_eV": 0.03}, {"line": "Hf 4f", "layer": "amorphous HfO₂", "inner_atoms": 11, "of_which_a_hole_counts_in_the_mean": 3, "shift_eV": "the zero", "Hf 4f binding energy from the Fermi level, less that of gaseous HfF₄ from the vacuum, eV": {"r²SCAN": -9.29, "LAK": -9.13, "PBEsol": -9.24}, "standard_deviation_of_their_initial_state_shifts_in_PBEsol_eV": 0.17, "part of the line that is screening by the other layers, in the continuum model, eV": -0.25}, {"line": "O 1s", "layer": "amorphous HfO₂", "inner_atoms": 30, "of_which_a_hole_counts_in_the_mean": 3, "shift_eV": "the zero", "O 1s binding energy from the Fermi level, eV": {"r²SCAN": 529.63, "LAK": 529.6, "PBEsol": 529.84}, "standard_deviation_of_their_initial_state_shifts_in_PBEsol_eV": 0.24, "part of the line that is screening by the other layers, in the continuum model, eV": -0.29}], "the_same_atoms_in_the_clean_stack": [{"atom": "Pt69", "place": "in the electrode's outer plane at interface 1", "bonds_angstrom": {"Pt66": 2.725, "Pt65": 2.727, "Pt73": 2.731, "Pt56": 2.75, "Pt70": 2.772, "Pt72": 2.791, "Pt52": 2.823, "Pt55": 2.859, "Pt68": 2.92, "Hf79": 3.431}, "bader_charge": -0.14, "Pt 4f shift, eV": {"r²SCAN": -0.22, "LAK": -0.19, "PBEsol": -0.25}, "parts_of_PBEsol's_shift_eV": {"initial_state": -0.42, "final_state": 0.17}}, {"atom": "Hf79", "place": "3.0 Å into the amorphous HfO₂ from the electrode's outer plane at interface 1", "bonds_angstrom": {"O87": 2.046, "O213": 2.09, "O161": 2.103, "O127": 2.131, "O77": 2.151, "O86": 2.44, "Pt70": 2.987, "Pt69": 3.431}, "bader_charge": 2.62, "Hf 4f shift, eV": {"r²SCAN": -0.03, "LAK": -0.05, "PBEsol": -0.02}, "parts_of_PBEsol's_shift_eV": {"initial_state": 0.27, "final_state": -0.29}, "Hf 4f binding energy from the Fermi level, less that of gaseous HfF₄ from the vacuum, eV": {"r²SCAN": -9.32, "LAK": -9.17, "PBEsol": -9.26}, "its_gain_of_electrons_with_the_hole_in_r²SCAN": 0.12}, {"atom": "O127", "place": "2.9 Å into the amorphous HfO₂ from the electrode's outer plane at interface 1", "bonds_angstrom": {"Hf168": 1.997, "Hf79": 2.131, "Hf204": 2.137}, "bond_angles_degrees": [104, 109, 143], "bader_charge": -1.3, "O 1s shift, eV": {"r²SCAN": -0.3, "LAK": -0.31, "PBEsol": -0.29}, "parts_of_PBEsol's_shift_eV": {"initial_state": 0.04, "final_state": -0.33}, "O 1s binding energy from the Fermi level, eV": {"r²SCAN": 529.33, "LAK": 529.29, "PBEsol": 529.55}, "its_gain_of_electrons_with_the_hole_in_r²SCAN": -0.01}], "with_the_defect": [{"place": "0.9 Å outside the electrode's outer plane at interface 1", "new_bonds_angstrom": {"Pt66–N214": 1.97, "Pt69–N214": 1.96, "Pt70–N214": 1.98, "Hf79–N214": 2.22}, "atoms_with_a_hole": [{"atom": "N214", "which": "added", "place": "0.9 Å outside the electrode's outer plane at interface 1", "bonds_angstrom": {"Pt69": 1.958, "Pt66": 1.967, "Pt70": 1.98, "Hf79": 2.22}, "bader_charge": -0.94, "N 1s binding energy from the Fermi level, eV": {"r²SCAN": 397.3, "LAK": 397.12, "PBEsol": 397.68}}, {"atom": "Pt69", "which": "bonded to the added N", "place": "in the electrode's outer plane at interface 1", "bonds_angstrom": {"N214": 1.958, "Pt72": 2.709, "Pt55": 2.721, "Pt65": 2.754, "Pt68": 2.766, "Pt73": 2.779, "Pt56": 2.782, "Pt52": 2.829, "Hf184": 3.502}, "bader_charge": 0.18, "Pt 4f shift, eV": {"r²SCAN": 0.52, "LAK": 0.62, "PBEsol": 0.42}, "parts_of_PBEsol's_shift_eV": {"initial_state": 0.09, "final_state": 0.33}, "change_eV": {"r²SCAN": 0.74, "LAK": 0.8, "PBEsol": 0.67}, "parts_of_PBEsol's_change_eV": {"initial_state": 0.51, "final_state": 0.16}}, {"atom": "Hf79", "which": "bonded to the added N", "place": "3.0 Å into the amorphous HfO₂ from the electrode's outer plane at interface 1", "bonds_angstrom": {"O87": 2.041, "O161": 2.089, "O213": 2.115, "O77": 2.136, "O127": 2.155, "N214": 2.22, "O86": 2.495}, "bader_charge": 2.65, "Hf 4f shift, eV": {"r²SCAN": -0.32, "LAK": -0.32, "PBEsol": -0.29}, "parts_of_PBEsol's_shift_eV": {"initial_state": -0.02, "final_state": -0.27}, "Hf 4f binding energy from the Fermi level, less that of gaseous HfF₄ from the vacuum, eV": {"r²SCAN": -9.6, "LAK": -9.45, "PBEsol": -9.53}, "its_gain_of_electrons_with_the_hole_in_r²SCAN": 0.14, "change_eV": {"r²SCAN": -0.29, "LAK": -0.28, "PBEsol": -0.27}, "parts_of_PBEsol's_change_eV": {"initial_state": -0.28, "final_state": 0.01}}, {"atom": "O127", "which": "2.8 Å from the defect's centre", "place": "3.1 Å into the amorphous HfO₂ from the electrode's outer plane at interface 1", "bonds_angstrom": {"Hf168": 1.997, "Hf204": 2.082, "Hf79": 2.155}, "bond_angles_degrees": [104, 108, 146], "bader_charge": -1.31, "O 1s shift, eV": {"r²SCAN": -0.33, "LAK": -0.33, "PBEsol": -0.32}, "parts_of_PBEsol's_shift_eV": {"initial_state": -0.17, "final_state": -0.15}, "O 1s binding energy from the Fermi level, eV": {"r²SCAN": 529.3, "LAK": 529.28, "PBEsol": 529.52}, "its_gain_of_electrons_with_the_hole_in_r²SCAN": 0.0, "change_eV": {"r²SCAN": -0.03, "LAK": -0.02, "PBEsol": -0.03}, "parts_of_PBEsol's_change_eV": {"initial_state": -0.21, "final_state": 0.18}}], "near_atoms_angstrom": {"N214": [0.0, 0.0, 0.0], "Pt69": [0.37, -1.64, -1.01], "Pt66": [-1.63, 0.5, -0.98], "Pt70": [1.25, 1.3, -0.83], "Hf79": [0.45, 0.26, 2.16], "O127": [-1.67, 0.66, 2.17], "O213": [-0.5, -1.62, 2.34], "O86": [2.53, -0.89, 1.41], "O161": [0.06, 2.31, 2.09], "Pt73": [3.0, -0.79, -0.75], "Hf168": [-2.62, -1.01, 1.62], "Pt67": [-0.78, 3.15, -1.05], "Pt65": [-2.31, -2.31, -1.02], "Pt56": [1.5, -0.41, -3.24], "Pt52": [-1.22, -1.13, -3.3], "Pt53": [-0.41, 1.56, -3.32], "O159": [-2.17, -2.97, 1.01]}, "PBEsol's initial-state changes of the near atoms' lines, with no hole, eV": {"Pt69 4f": 0.51, "Pt66 4f": 0.41, "Pt70 4f": 0.49, "Hf79 4f": -0.28, "O127 1s": -0.21, "O213 1s": -0.08, "O86 1s": -0.12, "O161 1s": 0.03, "Pt73 4f": -0.13, "Hf168 4f": 0.07, "Pt67 4f": -0.11, "Pt65 4f": -0.08, "Pt56 4f": -0.05, "Pt52 4f": -0.06, "Pt53 4f": 0.0, "O159 1s": 0.0}}], "agreement_of_the_functionals_on_the_changes": {"margin": 0.1, "all methods": {"on_each_atom's_sign": {"agree": 2, "disagree": 0, "too_close_to_tell": 1}, "on_each_pair's_order": {"agree": 3, "disagree": 0}}, "LAK against r²SCAN": {"on_each_atom's_sign": {"agree": 2, "disagree": 0, "too_close_to_tell": 1}, "on_each_pair's_order": {"agree": 3, "disagree": 0}, "mean_difference": 0.0267, "mean_absolute_difference_as_percent_of_the_mean_size": 7.5, "mean_absolute_difference_in_changes_between_atoms_as_percent_of_their_mean_size": 4.9}, "PBEsol against r²SCAN": {"on_each_atom's_sign": {"agree": 2, "disagree": 0, "too_close_to_tell": 1}, "on_each_pair's_order": {"agree": 3, "disagree": 0}, "mean_difference": -0.0167, "mean_absolute_difference_as_percent_of_the_mean_size": 8.5, "mean_absolute_difference_in_changes_between_atoms_as_percent_of_their_mean_size": 8.7}}, "median minutes for one hole on 32 CPUs, with each functional starting from the last one's orbitals": {"PBEsol": 16.9, "r²SCAN": 15.8, "LAK": 19.2}, "run_times": ["single points of the ground state in VASP, in PBEsol, then r²SCAN, then LAK, 2 runs (213 to 214 atoms): 3,714 to 6,409 s each on 32 vCPUs (AMD EPYC).", "single points with a core hole in VASP, in PBEsol, then r²SCAN, then LAK, 14 runs (213 to 214 atoms): 1,973 to 6,240 s each on 32 vCPUs (AMD EPYC, Intel Xeon)."]}